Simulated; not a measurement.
{"formula": "YbCuGa3", "space_group": "C2/m", "property": "surface energy and work function", "of": {"face": "(0 1 0)", "termination": "YbCuGa3, with YbCuGa3 at 2.04 Å beneath it as cut"}, "method": {"name": "r²SCAN on a slab", "program": "dft", "known_error": "In our r²SCAN tests, work functions were 0.2 eV too low on average and up to 0.7 (37 faces of 16 crystals), and five elements' mean surface energies within 21% of measurement; compounds' are untested."}, "notes": ["The surface stress is rough: in our test on one face of a metal, it went from 0.8 to 1.9 N/m with the mesh and the thickness.", "The cut breaks 18.4 Yb–Ga (3.08 to 3.39 Å), 13.8 Ga–Ga (2.60 to 2.99 Å), 9.2 Yb–Cu (3.14 to 3.16 Å) and 4.6 Cu–Ga (2.45 Å) bonds per nm², for the two new faces together.", "The slab is bare and stoichiometric. A learned potential (PET-OMat) chose its cut and starting positions, from which r²SCAN relaxed it. A reconstruction may have been missed, and no other thickness was tried.", "The values leave out spin–orbit coupling.", "The remaining notes are on the crystal's structure and ground state.", "A real form can lie above another if it is made at high pressure or temperature. DFT can also misrank two forms, as r²SCAN puts rutile above anatase, and hcp Co above bcc.", "r²SCAN binds trivalent Yb too weakly, by about 0.6 eV for each Yb atom beyond its usual error, and divalent YbCl₂ by 0.4, in our tests against measurement. It also puts Yb's filled 4f levels too high, which narrows the gap of a compound of divalent Yb or closes it."], "caution": "The crystal's structure or ground state is in some doubt; see the notes after the results.", "values": {"surface_energy_J_per_m2": 1.13, "work_function_eV": 4.1, "tensile_surface_stress_averaged_over_directions_N_per_m": 1.8, "outer_atoms_move_out_from_slab_middle_A": {"Cu": -0.01, "Ga": {"least": 0.04, "greatest": 0.17}, "Yb": -0.12}}, "structure": {"cell": {"a": 11.395, "b": 4.087, "c": 8.203, "beta": 111.46}, "sites": [["Yb", "2a", 0, 0, 0], ["Yb", "2c", 0, 0, 0.5], ["Cu", "4i", 0.3833, 0, 0.1892], ["Ga", "4i", 0.2557, 0, 0.3703], ["Ga", "4i", 0.2448, 0, 0.8778], ["Ga", "4i", 0.3958, 0, 0.7002]], "relaxed_in": "r²SCAN", "starting_structure": "a measured one from the Crystallography Open Database", "slab": {"atoms": 60, "thickness_A": 12.3, "surface_cell": {"a": 8.2, "b": 11.35, "gamma": 110.8}}}, "ground_state": {"method": "r²SCAN", "program": "dft", "energy_above_hull_meV_per_atom": 7, "magnetic_order": "none"}, "notes_on_the_results": {"notes": ["The remaining notes are on the crystal's structure and ground state.", "Its volume ends 6% smaller than in the measured structure from which it began, which is beyond the usual error.", "The crystal lies 7 meV per atom above another structure of this formula, one built by analogy with a form of SmCuGa₃, in space group I4mm.", "Spin–orbit coupling takes the ground state's density of states at the Fermi level from 0.49 to 0.82 per eV per atom. So large a change may come from a sharp peak, and is then unreliable."]}, "run_times": {"this_property": ["The learned potential PET-OMat, first guess at the structure, which DFT may not use (10 atoms): 13 s on 4 vCPUs (AMD EPYC).", "The learned potential PET-OMat, screening and relaxations of candidate slabs, 3 runs (at most 112 atoms): from 32 s (1 face) to 5.1 min (17 faces) on 16 vCPUs (Intel Xeon), summing to 6.5 min.", "r²SCAN relaxation in a fixed cell, 3 runs (cell with vacuum, 5 steps): from 2.1 min (50 atoms, 24 k-points) to 2.9 min (60 atoms, 18 k-points) on 16 vCPUs (Intel Xeon), summing to 7.4 min.", "r²SCAN single point, 6 runs: from 65 s (10 atoms, 1,170 k-points) to 2.9 min (60 atoms, 42 k-points, cell with vacuum) on 16 vCPUs (Intel Xeon), summing to 12 min.", "Together these used 6.8 vCPU-hours.", "These runs were for 3 cuts of its faces together."]}}